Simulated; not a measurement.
{"formula": "Fe2SnBr8", "space_group": "C2/m", "property": "altermagnetism and spin splitting", "method": {"name": "r²SCAN+U+rVV10 (U = 2.5 eV on Fe)", "program": "dft", "known_error": "Its classing of a given order agreed with a second analysis for all 137 antiferromagnets in our tests, so it is as sure as the calculated order and structure."}, "notes": ["The values leave out spin–orbit coupling.", "The remaining notes are on the crystal's structure and ground state.", "In our tests on five chlorides and bromides, the gap in r²SCAN with a U was up to 1.5 eV too narrow.", "r²SCAN+U+rVV10 can choose the wrong magnetic order, or give one to a crystal that really has none."], "values": {"is_altermagnet": false, "largest_spin_moment_within_a_sphere_μB": 3.84}, "structure": {"cell": {"a": 13.889, "b": 7.886, "c": 6.655, "beta": 96.85}, "sites": [["Fe", "4i", 0.185, 0, 0.6314], ["Sn", "2a", 0, 0, 0], ["Br", "4i", 0.182, 0, 0.2743], ["Br", "4i", 0.3458, 0, 0.7662], ["Br", "8j", 0.0961, 0.2342, 0.7418]], "relaxed_in": "r²SCAN+U+rVV10 (U = 2.5 eV on Fe)", "starting_structure": "a calculated one, made by putting other elements into a structure from the Materials Project or the Crystallography Open Database and relaxing it with the learned potential PET-OMat"}, "ground_state": {"method": "r²SCAN+U+rVV10", "program": "dft", "energy_above_hull_meV_per_atom": 137, "magnetic_order": "antiferromagnetic"}, "notes_on_the_results": {"notes": ["In the calculated order, spins are opposed in all of the Fe–Fe pairs at 4.76 Å and in all at 5.23 Å. The real crystal's pattern can be another.", "It isn't an altermagnet, since an inversion takes one spin's atoms to the other's, which makes the two spins' bands the same at every k-point. None of the orders that were searched is one."]}}